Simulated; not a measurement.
{"formula": "Na2CdF4", "space_group": "Pbam", "property": "Bader charges", "method": {"name": "r²SCAN, with Bader's analysis of the density", "program": "our DFT code", "known_error": "In our tests on over 100 crystals, our DFT code's and VASP's mean charges of an element differed by 0.01 e in the median, and by about 0.3 e at most, in perchlorates, where our DFT code's match a calculation with all the electrons."}, "notes": ["A Bader charge is not an oxidation state: in a salt it's usually smaller, and in an alloy it also counts how the atoms share the space.", "Our own script averages the atoms' charges, and gives any maximum of the density on a bond between two like atoms of a non-metal or metalloid to those atoms.", "The remaining notes are on the crystal's structure and ground state.", "The gap of a halide in r²SCAN is typically 25 to 35% too narrow, by our tests."], "structure": {"cell": {"a": 5.715, "b": 9.761, "c": 3.367}, "sites": [["Na", "4g", 0.0652, 0.3187, 0], ["Cd", "2b", 0, 0, 0.5], ["F", "4g", 0.2502, 0.54, 0], ["F", "4h", 0.1512, 0.7924, 0.5]], "relaxed_in": "r²SCAN", "starting_structure": "a calculated one, made by putting other elements into a structure from the Materials Project or the Crystallography Open Database and relaxing it with the learned potential PET-OMat"}, "values": {"mean_charges_e": {"Na": 0.9, "Cd": 1.47, "F": -0.82}, "mean_basin_volumes_Å3": {"Na": 8.4, "Cd": 14.1, "F": 15.7}}, "ground_state": {"method": "r²SCAN", "program": "our DFT code", "energy_above_hull_meV_per_atom": 15, "magnetic_order": "none"}, "run_times": {"this_property": ["Our DFT code, r²SCAN single point with Bader charges (14 atoms, 210 k-points): 22 s on 4 vCPUs (Intel Xeon)."]}}